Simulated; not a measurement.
{"formula": "Ni2HTeO6", "space_group": "P1", "property": "effective masses", "method": {"name": "r²SCAN+U without spin–orbit coupling or phonons, as the bare bands' conductivity masses, averaged over each edge's carriers at 300 K", "program": "The DFT code and BoltzTraP2 26.3.1"}, "notes": ["A carrier's mass is the harmonic mean over directions.", "The distance to the next band is the least at one k-point, among the states within 0.1 eV of the edge.", "The moments are held in their order, which a real crystal may have lost at 300 K. Another order, even of nearly the same energy, can halve or double a heavy mass.", "These masses can depend strongly on the U, and with the same U two codes differed by a quarter in one of our tests. Real carriers in such a crystal may hop as small polarons, which are left out.", "The remaining notes are on the crystal's structure and ground state.", "In our tests on oxides of divalent Mn or Ni, the gap in r²SCAN with a U was mostly too narrow, by up to 1.8 eV.", "r²SCAN+U can choose the wrong magnetic order, or give one to a crystal that really has none."], "caution": "Some of these results are doubtful; see the notes after them.", "structure": {"cell": {"a": 4.903, "b": 5.102, "c": 5.464, "alpha": 63.99, "beta": 89.53, "gamma": 60.98}, "sites": [["Ni", "1a", 0, 0, 0], ["Ni", "1a", 0.4673, 0.0499, 0.4532], ["H", "1a", 0.392, 0.522, 0.7057], ["Te", "1a", 0.7917, 0.4082, 0.4036], ["O", "1a", 0.0806, 0.2093, 0.2108], ["O", "1a", 0.1859, 0.2143, 0.6678], ["O", "1a", 0.4047, 0.5291, 0.2003], ["O", "1a", 0.5852, 0.5346, 0.6937], ["O", "1a", 0.7173, 0.8615, 0.2277], ["O", "1a", 0.8322, 0.9707, 0.6583]], "relaxed_in": "r²SCAN+U (U = 2.4 eV on Ni)", "starting_structure": "a calculated one from the Alexandria database"}, "values": {"electron_mass_mₑ": 6.7, "electron_masses_by_direction_mₑ": {"at 3° from c": 4.2, "at 4° from a": 5.4, "at 3° from the normal to the ac plane": 46}, "electron_density_of_states_mass_mₑ": 8.6, "effective_density_of_conduction_states_at_300_K_per_cm3": 6.3e+20, "distance_to_the_next_conduction_band_of_its_spin_eV": 1.8, "hole_mass_mₑ": 3.7, "hole_masses_by_direction_mₑ": {"at 14° from [10−1]": 2.0, "at 14° from the normal to the ac plane": 5.3, "at 12° from [111]": 7.8}, "hole_density_of_states_mass_mₑ": 4.3, "effective_density_of_valence_states_at_300_K_per_cm3": 2.3e+20, "distance_to_the_next_valence_band_of_its_spin_eV": 0.32}, "ground_state": {"method": "r²SCAN+U", "program": "dft", "energy_above_hull_meV_per_atom": 80, "magnetic_order": "antiferromagnetic"}, "notes_on_the_results": {"notes": ["The gap of these bands, 0.81 eV, is well under HSE06's, 2.12, but HSE06 can overstate the gaps of such compounds, so either may be the nearer.", "The magnetic cell is twice as large as the crystal's primitive cell. That folds the bands, so the next band can be the same one, brought from another wavevector."], "on_the_method": {"known_error": "We have no test on magnets or on bands as narrow as its electrons' and holes', whose masses depend strongly on the functional and the U, and whose real carriers often hop as small polarons."}}, "run_times": {"this_property": ["r²SCAN+U single point with band energies, 5 runs (20 atoms, 192 k-points, spin-polarised): from 62 s (bands at 122 k-points) to 2.8 min (bands at 320 k-points) on 16 vCPUs, summing to 9.7 min.", "BoltzTraP2, band interpolation and Boltzmann transport (20 atoms, 8 bands, 644 irreducible k-points): 14 s on 4 vCPUs (AMD EPYC).", "Together these used 2.6 vCPU-hours."]}}